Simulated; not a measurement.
{"property": "core-level binding energies and their shifts (XPS)", "surface": "amorphous Al₂O₃ with 7.2 F per nm²", "species": "CO2 (carbon dioxide), adsorbed whole. 1 of its O is bonded to 1 Al of the surface.", "structure_from": "r²SCAN+rVV10 in our DFT code relaxed it, after a search with a learned potential. It's the lowest structure found in which the adsorbate stays whole, and its reactions, which may lead lower, weren't searched for. In that functional it lies at -0.58 eV from the clean slab and the free adsorbate.", "series": ["Core levels after adsorption of oxidants on amorphous Al₂O₃ with 7.2 F per nm², changing the oxidant"], "slab": "The slab was cut from a glass that the learned potential PET-MAD-S 1.6 quenched from the melt, and that r²SCAN+rVV10 relaxed to zero stress. Its lower part is held, and carries three split water molecules. That potential placed the water, and annealed the slab, and r²SCAN+rVV10 then chose among several forms. The top's F atoms took the places of the hydroxyls from four split water molecules. Here its cell has 36 Al, 55 O, 8 F, 6 H and C in all, on 1.11 nm², which makes 0.90 of the added species per nm². This is one patch of 1.1 nm² of one glass, whose sites differ from each other and from other patches'. The clean face is metastable, as a rearranged form of a slab of 103 atoms lies about 1.2 eV lower in r²SCAN+rVV10.", "definition": "A binding energy is the energy that takes one electron out of that atom's core shell, with the other electrons relaxed and the nuclei held, as in the main line of an X-ray photoelectron spectrum (XPS). It counts from the clean face's vacuum level, with the substrate's own lines held where they are on the clean face, as spectra are aligned in practice. A measured spectrum counts from the sample's Fermi level, and so lies several eV lower, so it's the distances between the lines here, the substrate's included, that compare with one. A shift is this line less the other, so that a positive one is a higher binding energy. Its initial-state part is the change in the depth of the shell's Kohn–Sham level without a hole, and its final-state part is the rest, which is negative where the hole is better screened. Satellites, multiplets and vibrations are left out.", "method": "Plane-wave PAW DFT in VASP 6.6.1, in r²SCAN, HSE06 and PBEsol, all on that one structure, with a cutoff of 450 eV, real-space projectors, Gaussian smearing of 0.05 eV, the Γ point, and the Coulomb kernel cut off across the vacuum. The PAW files are Al_GW, O, F, H and C. Each energy is the difference of two self-consistent total energies, with and without the hole (ΔSCF). The hole is spherical and has no spin, and the rest of the core is frozen. The runs have no spin. The electron leaves the slab. Our own classical correction turns the thin slab, with a hole in every cell, into a thick solid with one hole. It treats the hole as a charge in a layered dielectric (after Komsa and Pasquarello, Phys. Rev. Lett. 110, 095505, 2013), whose permittivity is the slab's own answer to a field in r²SCAN. With a hole the bands' fillings are held, with few or no empty bands, so VASP's warnings of too few bands and of their order are expected. The energy is minimised until a step gains under 3 meV, or for at most 16 steps (twice, if those still gain over 30), in PBEsol from the ground state's orbitals, and then in each other functional from the last one's. That aims at the state which grows out of the ground state, though where the hole pulls an empty level down, electrons can drift into it. Charges are Bader's, from critic2, and count the hole's own. They're only a rough guide to a shift, since a hole makes its atom's basin swell, and the border between two atoms of one element moves easily. So a species' gain of Bader electrons overstates what the hole draws from the slab, most of all where its atom is bonded to the surface. A bond here is a distance within about 0.4 Å of the sum of two covalent radii.", "scale": "The calculation gives only differences, so each functional is made to match one measured line of each element, which no shift depends on: O 1s at 539.9 eV in H2O gas (as given by Ozaki et al., 2016); C 1s at 290.84 eV in CH4 gas (as given by Wang and Chong, 2025); Al 2p3/2 at 72.7 eV from the Fermi level in aluminium (as given by Preobrajenski et al., 2021), with HSE06 made to match r²SCAN on AlCl3 gas instead. ", "known_errors": "Our lab check was on OH, water and small molecules on oxides, half of them on TiO₂. r²SCAN missed 14 measured shifts between two lines of one element in one sample by 0.30 eV on average, or 11% of their mean size (HSE06 by 0.31 eV and PBEsol by 0.29 eV), and by 1.1 at most, and had the right sign in 14 of the 14 of 0.2 eV or more. It missed 4 distances between lines of unlike elements by 0.34 eV on average, or 0.16% (HSE06 by 0.26 eV and PBEsol by 0.53 eV), and by 0.5 at most. That met our own marks. It had no case like this one, with such a species on this sort of substrate, so these values' errors may be larger. The scale of Al is set in a metallic crystal, and carries over to other materials less well. On such scales r²SCAN's binding energies of gases were off from measurements by -0.1 to +0.1 eV for Sn, -1.2 to -0.3 eV for Ti, -1.1 to -0.3 eV for Cr, +0.3 to +0.4 eV for Fe and +0.2 to +0.9 eV for Co (at most 0.3%), and no other element was tested. A distance between such a line and another element's has that error too, and shifts between like compounds should be surer. On the molecules by which we chose the PAW files, r²SCAN's shifts differed on average from those of all-electron PySCF, whose whole core relaxes, by 0.03 eV for O (2%; 8 molecules; 0.05 eV in the final-state part alone), 0.05 eV for C (1%; 10 molecules; 0.03 eV in the final-state part alone) and 0.15 eV for Al (6%; 6 molecules; 0.09 eV in the final-state part alone). In tests on a few insulators and semiconductors, a line moved by 0.03 eV on average and 0.16 at most with the holes twice as far apart, at the same coverage (21 holes, in PBEsol); by 0.03 eV on average and 0.10 at most with a thicker slab (9 holes, in PBEsol); by 0.01 eV on average and 0.08 at most with a finer k-mesh (15 holes, in PBEsol); by 0.03 eV on average and 0.13 at most with a cutoff of 600 eV and exact projectors (9 holes, in r²SCAN). Between our thin slabs of one compound, the distance of the substrate's own lines from each other varies by up to about 0.4 eV (0.7 in SrTiO₃). No shift of a surface species from a free molecule was checked against measurements, and such a one also has the error of the face's vacuum level. The lines are for this coverage, and include the field of the species in the other cells. In three PBEsol tests outside metals, a quarter of the coverage moved a line by 0.14 to 0.37 eV, or 14 to 27% of the species' change to the vacuum level. A line also depends on its structure: bonds 0.02 Å shorter moved one molecule's Hf 4f by 0.22 eV.", "substrate": {"about": "Its own lines are of a hole on one atom near the clean slab's middle, which is only 5 Å under its outermost atoms, moved by their initial-state shifts to the mean of that element's atoms there.", "binding_energy_eV": {"Al 2p3/2": {"r²SCAN": 81.18, "HSE06": 81.2, "PBEsol": 80.92}, "O 1s": {"r²SCAN": 537.72, "HSE06": 537.72, "PBEsol": 537.74}}, "standard_deviation_of_those_atoms'_levels_in_r²SCAN_eV": {"Al": 0.41, "O": 0.36}, "electronic_permittivity_in_the_slab's_middle_in_r²SCAN": 2.7, "change_of_the_vacuum_level_from_the_clean_face's_in_r²SCAN_eV": -0.57}, "lines": [{"line": "O 1s", "atom": "O1", "which_is": "O in CO2, bonded to C, and to Al of the surface", "atoms_like_it_with_itself": 1, "bond_lengths_ang": {"C": [1.18], "surface Al": [2.1]}, "height_over_the_clean_face's_outermost_heavy_atom_ang": 0.2, "binding_energy_eV": {"r²SCAN": 542.54, "HSE06": 542.51, "PBEsol": 542.41}, "shifts": [{"from": "the substrate's own line", "eV": {"r²SCAN": 4.82, "HSE06": 4.79, "PBEsol": 4.67}, "initial-state_part_in_r²SCAN_eV": 3.38, "final-state_part_in_r²SCAN_eV": 1.44}, {"from": "free CO2's O bonded to C", "eV": {"r²SCAN": 1.09, "HSE06": 1.09, "PBEsol": 0.99}, "initial-state_part_in_r²SCAN_eV": 2.25, "final-state_part_in_r²SCAN_eV": -1.16}], "in_r²SCAN": {"bader_charge_without_and_with_the_hole_e": [-1.2, -0.66], "species'_gain_of_bader_electrons_with_the_hole": 0.08, "correction_for_the_hole's_images_already_included_eV": 3.08}}, {"line": "C 1s", "atom": "C2", "which_is": "C in CO2, bonded to 2 O", "atoms_like_it_with_itself": 1, "bond_lengths_ang": {"O": [1.14, 1.18]}, "height_over_the_clean_face's_outermost_heavy_atom_ang": 1.0, "rerun": "So r²SCAN and HSE06 were run again from r²SCAN's own ground state, which stops sooner, with less of that transfer, and those are the values here. Where a transfer is real, the first value may be the better one. PBEsol's correction for the images takes the new dipole too. At first r²SCAN gave 297.99 eV.", "doubt": "Its energy was slow to settle, probably as electrons drifted into a level that the hole pulls down. So every functional's value may include some or all of that transfer, and a measured line may be split, or lie higher. ", "binding_energy_eV": {"r²SCAN": 298.46, "HSE06": 298.79, "PBEsol": 298.03}, "shifts": [{"from": "free CO2's C bonded to 2 O", "eV": {"r²SCAN": 0.83, "HSE06": 0.88, "PBEsol": 0.65}, "initial-state_part_in_r²SCAN_eV": 2.19, "final-state_part_in_r²SCAN_eV": -1.36}], "in_r²SCAN": {"bader_charge_without_and_with_the_hole_e": [2.25, 1.16], "species'_gain_of_bader_electrons_with_the_hole": 0.27, "correction_for_the_hole's_images_already_included_eV": 3.03}}, {"line": "O 1s", "atom": "O3", "which_is": "O in CO2, bonded to C", "atoms_like_it_with_itself": 1, "bond_lengths_ang": {"C": [1.14]}, "height_over_the_clean_face's_outermost_heavy_atom_ang": 1.7, "doubt": "Its energy was slow to settle, probably as electrons drifted into a level that the hole pulls down. So every functional's value may include some or all of that transfer, and a measured line may be split, or lie higher. ", "binding_energy_eV": {"r²SCAN": 542.37, "HSE06": 542.43, "PBEsol": 542.24}, "shifts": [{"from": "the substrate's own line", "eV": {"r²SCAN": 4.65, "HSE06": 4.71, "PBEsol": 4.5}, "initial-state_part_in_r²SCAN_eV": 3.13, "final-state_part_in_r²SCAN_eV": 1.52}, {"from": "free CO2's O bonded to C", "eV": {"r²SCAN": 0.93, "HSE06": 1.01, "PBEsol": 0.81}, "initial-state_part_in_r²SCAN_eV": 2.0, "final-state_part_in_r²SCAN_eV": -1.07}], "in_r²SCAN": {"bader_charge_without_and_with_the_hole_e": [-1.04, -0.55], "species'_gain_of_bader_electrons_with_the_hole": 0.13, "correction_for_the_hole's_images_already_included_eV": 3.13}}, {"line": "Al 2p3/2", "atom": "Al4", "which_is": "surface Al bonded to 4 O and F, and to O of the species", "atoms_like_it_with_itself": 1, "bond_lengths_ang": {"O": [1.82, 1.87, 1.9, 1.99], "F": [1.82], "species O": [2.1]}, "height_over_the_clean_face's_outermost_heavy_atom_ang": -1.9, "binding_energy_eV": {"r²SCAN": 82.15, "HSE06": 82.14, "PBEsol": 81.82}, "shifts": [{"from": "the substrate's own line", "eV": {"r²SCAN": 0.97, "HSE06": 0.94, "PBEsol": 0.9}, "initial-state_part_in_r²SCAN_eV": 0.77, "final-state_part_in_r²SCAN_eV": 0.2}], "in_r²SCAN": {"bader_charge_without_and_with_the_hole_e": [2.53, 2.99], "correction_for_the_hole's_images_already_included_eV": 2.7}}], "agreement_of_the_functionals": {"shifts_whose_sign_they_agree_on": 6, "shifts_whose_sign_they_disagree_on": 0, "their_mean_span": "0.16 eV, or 7% of the shifts' mean size"}, "clean_face's_top_atoms'_binding_energies_in_r²SCAN_eV": ["Al bonded to 2 F and 2 O, 1.0 Å deep: 81.18", "Al bonded to 2 F and 2 O, 2.4 Å deep: 81.94", "O bonded to 3 Al, 2.1 Å deep: 537.58", "O bonded to 3 Al, 2.3 Å deep: 538.76", "Al bonded to 2 F and 3 O, 1.5 Å deep: 81.08", "Al bonded to F and 4 O, 2.0 Å deep: 82.10", "Al bonded to 4 O and 2 F, 2.7 Å deep: 81.97", "Al bonded to 4 O, 2.9 Å deep: 80.53", "Al bonded to 4 O, 2.7 Å deep: 81.53"], "structure": {"about": "In Å, with z along the outward normal. The atoms with lines are numbered, and the rest of the species and the slab's nearest atoms follow.", "cell_ang": [[10.363, 0.0, 0.0], [-0.074, 10.699, 0.0], [0.0, 0.0, 23.0]], "atoms": ["O1 0.00 0.00 0.00", "C2 0.32 0.82 0.78", "O3 0.62 1.59 1.58", "Al4 0.52 -0.16 -2.03", "F 1.86 0.93 -1.44", "O -0.97 -1.16 -2.30", "O 1.57 -1.71 -1.90", "O -0.66 1.25 -2.49", "O 1.46 0.10 -3.77", "Al -2.01 0.15 -2.92", "Al 2.41 -1.53 -3.59", "Al 2.82 1.16 -2.95", "Al -0.51 -2.64 -3.10", "Al -0.10 2.69 -3.34", "O 0.90 -2.56 -4.19", "F 1.11 4.05 -0.59", "O 3.77 -0.37 -2.83", "O 1.69 2.70 -3.36", "Al 2.26 -3.18 -1.16"]}, "run_times": ["the ground state of a slab in VASP, in PBEsol and then r²SCAN and then HSE06, with its answer to a field (106 atoms): 939 s on 16 vCPUs (AMD EPYC).", "a core hole of a slab in VASP, in PBEsol and then r²SCAN and then HSE06, 4 runs (106 atoms): 348 to 1,138 s each on 16 vCPUs (AMD EPYC, Intel Xeon).", "a core hole of a slab in VASP, in r²SCAN and then HSE06 (106 atoms): 705 s on 16 vCPUs (Intel Xeon)."]}